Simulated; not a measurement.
{"formula": "ZnScVO4", "space_group": "C2/m", "property": "altermagnetism and spin splitting", "method": {"name": "r²SCAN+U (U = 1 eV on V)", "program": "dft", "known_error": "Its classing of a given order agreed with a second analysis for all 137 antiferromagnets in our tests, so it is as sure as the calculated order and structure."}, "notes": ["The remaining notes are on the crystal's structure and ground state.", "In our tests on oxides, the gap in r²SCAN with a U missed measured ones by 0.5 eV on average, and was about as often too wide as too narrow.", "r²SCAN+U can choose the wrong magnetic order, or give one to a crystal that really has none.", "With a U, an order of the d orbitals can distort a crystal far more than it really does."], "values": {"is_altermagnet": false, "largest_spin_moment_within_a_sphere_μB": 1.51, "best_other_order_less_best_altermagnet_meV_per_magnetic_atom": -9.5}, "structure": {"cell": {"a": 10.495, "b": 5.975, "c": 6.16, "beta": 125.52}, "sites": [["Zn", "4i", 0.3753, 0, 0.6229], ["Sc", "2a", 0, 0, 0], ["Sc", "2c", 0, 0, 0.5], ["V", "4e", 0.25, 0.25, 0], ["O", "4i", 0.2441, 0, 0.2268], ["O", "4i", 0.2455, 0, 0.7694], ["O", "8j", 0.0157, 0.2362, 0.7647]], "relaxed_in": "r²SCAN+U (U = 1 eV on V)", "starting_structure": "a calculated one from the Alexandria database"}, "ground_state": {"method": "r²SCAN+U", "program": "dft", "energy_above_hull_meV_per_atom": 30, "magnetic_order": "antiferromagnetic"}, "notes_on_the_results": {"notes": ["In the calculated order, spins are opposed in all of the V–V pairs at 2.99 Å. The real crystal's pattern can be another.", "It isn't an altermagnet, since a translation takes one spin's atoms to the other's, which makes the two spins' bands the same at every k-point. Of the orders that were searched, the best altermagnet lies 9.5 meV per V higher. That compares the best order of each sort on the structure and k-points of the search's rougher runs, and so leaves out what each gains by relaxing.", "The remaining notes are on the crystal's structure and ground state.", "The crystal's structure is within 0.1 Å of space group Imma.", "The crystal's relaxation began in space group Imma with 14 atoms in the primitive cell, and didn't keep that symmetry."]}}